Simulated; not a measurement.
{"material": "amorphous SiO₂/largely crystalline HfO₂ with an oxide layer of 75% W and 25% Mo", "family": "dipole layers between amorphous silica and largely crystalline hafnia", "design": {"dopant": "W", "codopant": "Mo", "share": 25}, "added_cations_1e14_per_cm2": {"Mo": 1.81, "W": 5.44}, "method": "Learned potentials made this structure. NEP89 quenched the two films, and PET-MAD relaxed them, and then, with every mass set to 25 u, melted the middle of the stack at 5000 K, held it at 3200 K for 4.5 ps, cooled it to 1400 K in 9 ps and then to 100 K, and relaxed it. r²SCAN at 500 eV (PAW, Γ point, dipole correction) then relaxed it for up to 12 steps, towards 0.12 eV/Å. Atoms tagged 0 stayed where the potentials put them, and those tagged 2 moved as one body. The undoped stacks' and crystalline oxides' values were calculated beforehand in the DFT code, with the same PAW files. A threshold shift is the vacuum step of a blank, which is the same stack with a layer of HfO₂, less this stack's.", "check_against_measurements": "This method missed its check: for six elements, differences between mean shifts were 0.32 V off, where 0.25 was allowed and predicting no change gives 0.44. That supports a large change's direction, and not its size. The other quantities are unchecked. No measured shift was compared for Mo. No measured shift was compared for W.", "limits": "There is no silicon channel, gate metal or fixed charge, and the layer was put at the interface by hand. The potentials have no explicit long-range electrostatics. PET-MAD's energies favour large dipoles more than r²SCAN's do, so it probably exaggerates differences between layers. The slab's free faces can set its gap. The melt's height is fixed by an assumed volume for each oxide, which the added thickness mostly repeats.", "note": "This is one small glass. Its step scatters from glass to glass by 0.6 to 1.2 V, depending on the layer, so only the mean of many is a prediction. A state's shares are as the DFT code divides it among the atoms, and another division would give other shares.", "zero_of_the_shifts": "The blank only adds HfO₂ to HfO₂, which should shift nothing, yet its vacuum step lies 0.26 ± 0.05 V from that of the stack with no layer, for an unknown cause. So the zero of these shifts is unsure by about that much, and those from the blank were mostly more negative than the measured ones. This layer's mean shift is negative from the blank and positive from the stack with no layer, so the calculation doesn't show which way it moves a threshold.", "threshold_shift_of_all_cells_V": {"mean": -0.197, "standard_error": 0.074, "cells": 125, "mean_from_the_stack_with_no_layer": 0.069}, "r2SCAN": {"vacuum_step_hafnia_less_silica_eV": -0.974, "slab_gap_eV": 2.178, "highest_filled_state_shares": {"O": 0.95, "Si": 0.0, "Hf": 0.04, "W": 0.01, "Mo": 0.0}, "lowest_empty_state_shares": {"O": 0.36, "Si": 0.01, "Hf": 0.0, "W": 0.03, "Mo": 0.59}, "threshold_shift_V": -1.029, "largest_force_left_eV_per_angstrom": 0.064, "dopants": {"Mo": {"effective_coordination_number": 3.99, "oxygen_bond_angstrom": 1.8, "share_of_its_oxygens_on_Si": 0.3, "share_of_its_oxygens_on_Hf": 0.2}, "W": {"effective_coordination_number": 4.19, "oxygen_bond_angstrom": 1.817, "share_of_its_oxygens_on_Si": 0.15, "share_of_its_oxygens_on_Hf": 0.52}}, "Si_O_Si_bridges": 44, "oxygens_on_one_Si": 8, "O_O_bonds": 0}, "structure_from_the_learned_potentials": {"cell_angstrom": [10.5, 10.5, 31.0], "elements": "O O Si O Si Si Si O O O O Si O O O O O O O Si O Si O Si O Si Si O O Si O Si O O O O O Si O O Si O Si Si O O Si O O O O Si Si O O O Si O Si O O O O O O O O Si O Si Si O Hf O O Hf O Hf O O Hf O Hf O O O O O Hf Hf O O Hf O O O O Hf O O Hf O O O O O O O Hf Hf O O O O Hf O Hf O Hf Hf O O Hf Hf Hf O O Hf O O Hf O Hf O O O O Hf O Hf O O O O O O O O O O O O O O O W O O W O Mo Mo O W O O O O O O O O W W O W", "tags": "01110001101101101001010101101101101111000100010111111011000110001001110122111111122221211221121121211211112212212122222112221121222221112211212111111111111111111111111111111111", "positions_angstrom": [[1.367, 3.552, 9.035], [1.182, 5.204, 10.946], [6.782, 5.017, 9.568], [4.858, 4.337, 13.112], [2.68, 0.043, 7.24], [1.785, 3.06, 7.538], [7.221, 2.867, 5.924], [4.927, 10.009, 12.614], [9.999, 7.236, 10.845], [1.906, 1.447, 7.472], [6.92, 0.55, 11.198], [4.103, 8.654, 12.292], [5.672, 4.278, 8.627], [8.792, 8.739, 16.555], [4.954, 7.301, 12.474], [3.459, 10.0, 8.586], [3.264, 2.461, 13.698], [0.466, 3.497, 6.613], [2.461, 7.602, 8.565], [0.368, 2.076, 13.085], [6.526, 1.433, 5.522], [1.292, 8.304, 13.25], [8.234, 2.994, 7.276], [7.54, 9.745, 10.551], [9.153, 5.465, 6.546], [6.254, 7.02, 11.592], [5.964, 4.236, 14.328], [6.089, 9.77, 6.756], [6.847, 8.422, 11.107], [5.93, 0.768, 12.435], [8.081, 5.749, 8.864], [10.358, 8.834, 10.747], [0.713, 2.634, 11.589], [5.876, 3.805, 6.136], [9.352, 1.473, 13.091], [0.804, 9.18, 11.996], [5.871, 6.136, 10.306], [1.585, 3.672, 10.654], [10.291, 7.312, 7.859], [7.688, 7.738, 7.334], [4.943, 3.433, 7.447], [9.212, 0.606, 15.485], [8.811, 6.591, 7.667], [9.366, 3.856, 6.393], [3.839, 0.305, 6.092], [3.664, 8.592, 10.725], [5.399, 0.698, 6.489], [3.122, 3.509, 11.171], [9.524, 4.943, 12.291], [7.366, 6.269, 12.463], [2.869, 8.518, 13.326], [0.1, 6.037, 11.779], [7.916, 4.756, 12.267], [5.242, 8.067, 8.546], [7.419, 4.158, 10.822], [0.747, 3.248, 14.238], [3.756, 8.474, 9.118], [8.5, 3.417, 5.004], [6.584, 8.789, 7.924], [5.086, 2.026, 11.94], [0.857, 6.764, 13.022], [1.533, 9.385, 6.943], [3.312, 3.668, 7.237], [7.314, 9.8, 8.973], [8.063, 9.416, 14.019], [0.505, 9.265, 9.336], [5.182, 1.82, 7.679], [8.382, 0.574, 14.067], [7.388, 3.934, 13.554], [4.048, 3.125, 12.437], [1.046, 8.33, 8.122], [9.082, 9.76, 10.943], [8.426, 9.648, 24.462], [4.928, 0.583, 25.989], [6.38, 4.077, 20.136], [1.716, 0.213, 20.717], [1.227, 7.006, 21.614], [6.739, 3.078, 21.735], [6.465, 10.247, 16.241], [4.18, 6.876, 18.481], [10.242, 3.386, 21.784], [10.174, 5.515, 24.18], [1.422, 4.396, 24.466], [3.176, 0.26, 24.177], [3.175, 5.507, 24.171], [10.332, 4.64, 20.191], [10.176, 0.265, 24.169], [0.314, 5.75, 15.541], [3.025, 3.172, 21.618], [6.676, 6.983, 25.562], [1.424, 0.582, 25.99], [1.142, 0.636, 16.199], [4.628, 6.505, 16.465], [1.422, 3.024, 25.94], [3.582, 1.134, 21.145], [0.001, 1.472, 18.535], [4.921, 3.025, 25.944], [10.099, 8.166, 21.843], [3.174, 2.981, 23.984], [3.71, 0.006, 15.062], [6.574, 7.621, 21.905], [8.423, 5.835, 25.996], [8.896, 1.914, 20.986], [1.464, 4.259, 22.396], [1.514, 9.47, 22.342], [1.112, 1.88, 21.598], [10.175, 8.238, 23.983], [6.675, 8.236, 23.979], [5.007, 5.495, 19.79], [10.176, 6.985, 25.568], [4.926, 5.834, 25.985], [3.374, 4.632, 20.385], [10.176, 2.989, 23.982], [8.622, 9.808, 22.35], [3.176, 6.98, 25.559], [3.176, 8.233, 23.975], [10.177, 1.732, 25.564], [6.677, 0.264, 24.172], [6.676, 1.73, 25.567], [5.008, 10.336, 20.588], [4.73, 6.648, 21.649], [8.427, 0.582, 25.99], [1.425, 9.647, 24.461], [3.176, 1.73, 25.568], [6.937, 8.517, 18.706], [6.566, 1.124, 21.08], [8.425, 8.277, 25.935], [3.021, 7.774, 21.952], [4.925, 8.275, 25.933], [8.428, 3.024, 25.937], [4.925, 4.392, 24.465], [6.676, 5.511, 24.174], [8.426, 4.399, 24.467], [5.234, 1.807, 18.223], [6.624, 6.932, 19.883], [8.397, 4.092, 22.367], [1.428, 8.275, 25.934], [4.927, 9.646, 24.461], [4.895, 9.221, 22.282], [2.79, 8.413, 18.215], [1.428, 5.834, 25.991], [0.754, 8.958, 17.438], [6.67, 2.985, 23.986], [5.489, 8.194, 14.773], [0.908, 3.621, 17.188], [8.437, 7.112, 22.197], [8.123, 10.281, 18.95], [2.302, 2.586, 19.394], [5.189, 9.402, 18.806], [5.883, 5.57, 15.172], [6.862, 1.087, 13.737], [2.994, 5.174, 15.761], [7.606, 3.056, 17.539], [3.339, 8.03, 16.411], [5.67, 2.996, 15.399], [10.324, 9.604, 16.092], [5.197, 4.733, 17.746], [9.468, 5.848, 17.795], [8.425, 0.186, 20.686], [2.324, 0.11, 18.609], [6.913, 8.819, 15.472], [2.604, 1.236, 14.939], [9.528, 7.565, 19.87], [10.413, 6.158, 19.168], [6.931, 9.237, 20.735], [4.915, 3.699, 22.359], [3.083, 8.982, 20.344], [0.53, 8.798, 14.634], [1.533, 6.812, 18.655], [2.887, 2.3, 16.406], [1.314, 0.83, 13.572], [10.225, 10.009, 20.53], [5.926, 3.083, 17.27], [1.354, 4.42, 15.638], [6.508, 7.561, 16.957], [1.594, 1.81, 17.988]]}, "structure_after_r2SCAN": {"cell_angstrom": [10.5, 10.5, 31.0], "elements": "O O Si O Si Si Si O O O O Si O O O O O O O Si O Si O Si O Si Si O O Si O Si O O O O O Si O O Si O Si Si O O Si O O O O Si Si O O O Si O Si O O O O O O O O Si O Si Si O Hf O O Hf O Hf O O Hf O Hf O O O O O Hf Hf O O Hf O O O O Hf O O Hf O O O O O O O Hf Hf O O O O Hf O Hf O Hf Hf O O Hf Hf Hf O O Hf O O Hf O Hf O O O O Hf O Hf O O O O O O O O O O O O O O O W O O W O Mo Mo O W O O O O O O O O W W O W", "tags": "01110001101101101001010101101101101111000100010111111011000110001001110122111111122221211221121121211211112212212122222112221121222221112211212111111111111111111111111111111111", "positions_angstrom": [[1.367, 3.552, 9.035], [1.032, 5.352, 10.815], [6.767, 5.046, 9.589], [4.902, 4.421, 13.061], [2.68, 0.043, 7.24], [1.785, 3.06, 7.538], [7.221, 2.867, 5.924], [4.86, 10.127, 12.565], [9.864, 7.375, 10.878], [1.906, 1.447, 7.472], [6.832, 0.656, 11.134], [4.072, 8.745, 12.28], [5.672, 4.278, 8.627], [8.675, 8.917, 16.275], [4.929, 7.395, 12.464], [3.459, 10.0, 8.586], [3.168, 2.694, 13.639], [0.466, 3.497, 6.613], [2.461, 7.602, 8.565], [0.235, 2.274, 13.018], [6.526, 1.433, 5.522], [1.259, 8.431, 13.226], [8.234, 2.994, 7.276], [7.506, 9.842, 10.551], [9.153, 5.465, 6.546], [6.228, 7.112, 11.58], [5.895, 4.414, 14.374], [6.089, 9.77, 6.756], [6.823, 8.523, 11.126], [5.803, 0.921, 12.333], [8.081, 5.749, 8.864], [10.304, 8.948, 10.746], [0.643, 2.796, 11.535], [5.876, 3.805, 6.136], [9.207, 1.706, 12.998], [0.779, 9.3, 11.966], [5.872, 6.201, 10.297], [1.522, 3.828, 10.623], [10.291, 7.312, 7.859], [7.688, 7.738, 7.334], [4.943, 3.433, 7.447], [9.032, 0.847, 15.383], [8.811, 6.591, 7.667], [9.366, 3.856, 6.393], [3.839, 0.305, 6.092], [3.638, 8.625, 10.714], [5.399, 0.698, 6.489], [3.05, 3.788, 11.172], [9.482, 5.07, 12.324], [7.334, 6.388, 12.472], [2.835, 8.633, 13.307], [0.022, 6.169, 11.755], [7.874, 4.87, 12.329], [5.242, 8.067, 8.546], [7.38, 4.231, 10.89], [0.61, 3.45, 14.149], [3.756, 8.474, 9.118], [8.5, 3.417, 5.004], [6.584, 8.789, 7.924], [4.89, 2.113, 11.785], [0.859, 6.883, 12.957], [1.533, 9.385, 6.943], [3.312, 3.668, 7.237], [7.314, 9.8, 8.973], [7.84, 9.694, 13.877], [0.505, 9.265, 9.336], [5.182, 1.82, 7.679], [8.203, 0.832, 13.97], [7.366, 4.127, 13.674], [3.993, 3.292, 12.379], [1.046, 8.33, 8.122], [9.055, 9.919, 10.918], [7.988, 10.074, 24.357], [4.49, 1.01, 25.884], [5.959, 4.392, 20.004], [1.266, 0.614, 20.596], [0.795, 7.413, 21.562], [6.313, 3.463, 21.65], [6.317, 10.486, 16.156], [3.965, 7.236, 18.352], [9.81, 3.796, 21.664], [9.735, 5.942, 24.076], [0.983, 4.823, 24.361], [2.738, 0.686, 24.073], [2.736, 5.933, 24.066], [10.011, 5.027, 20.076], [9.738, 0.691, 24.065], [0.06, 5.983, 15.332], [2.591, 3.592, 21.504], [6.238, 7.409, 25.458], [0.986, 1.008, 25.886], [0.957, 0.926, 16.088], [4.411, 6.809, 16.345], [0.983, 3.45, 25.836], [3.131, 1.545, 21.07], [-0.251, 1.797, 18.418], [4.482, 3.452, 25.839], [9.666, 8.568, 21.738], [2.735, 3.408, 23.879], [3.563, 0.294, 15.052], [6.131, 8.077, 21.825], [7.985, 6.262, 25.892], [8.462, 2.315, 20.821], [1.03, 4.655, 22.293], [1.074, 9.898, 22.23], [0.667, 2.292, 21.439], [9.736, 8.665, 23.879], [6.236, 8.663, 23.875], [4.631, 5.865, 19.728], [9.737, 7.412, 25.464], [4.487, 6.26, 25.881], [2.95, 5.068, 20.281], [9.738, 3.415, 23.878], [8.147, 10.236, 22.23], [2.738, 7.407, 25.454], [2.737, 8.659, 23.87], [9.738, 2.158, 25.459], [6.238, 0.69, 24.068], [6.238, 2.156, 25.463], [4.539, 10.779, 20.446], [4.307, 7.078, 21.562], [7.988, 1.008, 25.885], [0.987, 10.073, 24.357], [2.737, 2.156, 25.464], [6.463, 8.865, 18.631], [6.13, 1.52, 21.012], [7.986, 8.704, 25.831], [2.592, 8.191, 21.864], [4.486, 8.701, 25.828], [7.989, 3.45, 25.833], [4.486, 4.818, 24.36], [6.238, 5.938, 24.069], [7.987, 4.825, 24.363], [4.964, 2.099, 18.312], [6.234, 7.311, 19.845], [7.964, 4.492, 22.248], [0.989, 8.702, 25.83], [4.488, 10.072, 24.357], [4.463, 9.676, 22.174], [2.627, 8.812, 18.109], [0.989, 6.261, 25.887], [0.516, 9.311, 17.396], [6.232, 3.411, 23.882], [5.325, 8.397, 14.738], [0.64, 3.958, 17.064], [7.998, 7.556, 22.099], [7.688, 10.622, 18.826], [1.986, 2.999, 19.279], [4.69, 9.739, 18.662], [5.692, 5.79, 15.125], [6.694, 1.382, 13.626], [2.761, 5.49, 15.642], [7.356, 3.42, 17.698], [3.091, 8.322, 16.298], [5.567, 3.231, 15.492], [10.186, 9.859, 15.96], [4.877, 5.051, 17.684], [9.414, 6.272, 17.647], [7.974, 0.59, 20.562], [2.104, 0.526, 18.515], [6.773, 9.058, 15.389], [2.447, 1.515, 14.882], [9.19, 7.922, 19.773], [10.202, 6.579, 19.112], [6.453, 9.666, 20.604], [4.491, 4.132, 22.238], [2.674, 9.397, 20.268], [0.487, 8.981, 14.577], [1.347, 7.259, 18.715], [2.666, 2.647, 16.314], [1.191, 1.042, 13.504], [9.77, 10.403, 20.419], [5.687, 3.395, 17.381], [1.14, 4.7, 15.512], [6.344, 7.827, 16.903], [1.341, 2.171, 17.877]]}, "run_times": ["melt and quench of 2 cells with the learned potential PET-MAD, 64 runs (176 atoms): 2,081 to 5,469 s each on 4 vCPUs (AMD EPYC, Intel Xeon).", "r²SCAN relaxation, 127 runs (176 atoms): 154 to 815 s each on 16 vCPUs (AMD EPYC, Intel Xeon).", "HSE06 single point, 4 runs (176 atoms): 682 to 804 s each on 16 vCPUs (AMD EPYC, Intel Xeon)."]}